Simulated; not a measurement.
{"material": "amorphous SiO₂/largely crystalline HfO₂ with an oxide layer of 50% Mg and 50% Nb, at 10.9×10¹⁴ cations/cm²", "family": "thinner and thicker dipole layers between amorphous silica and largely crystalline hafnia", "design": {"dopant": "Mg", "codopant": "Nb", "share": 50, "cations": 12}, "added_cations_1e14_per_cm2": {"Mg": 5.44, "Nb": 5.44}, "method": "Learned potentials made this structure. NEP89 quenched the two films, and PET-MAD relaxed them, and then, with every mass set to 25 u, melted the middle of the stack at 5000 K, held it at 3200 K for 4.5 ps, cooled it to 1400 K in 9 ps and then to 100 K, and relaxed it. r²SCAN at 500 eV (PAW, Γ point, dipole correction) then relaxed it for up to 12 steps, towards 0.12 eV/Å. Atoms tagged 0 stayed where the potentials put them, and those tagged 2 moved as one body. The undoped stacks' and crystalline oxides' values were calculated beforehand in the DFT code, with the same PAW files. A threshold shift is the vacuum step of a blank, which is the same stack with a layer of HfO₂, less this stack's. The blank's layer has as many cations as this one. What HSE06 adds to the blank is taken from a blank with eight. No cell was tested for whether bonds still join the silica to the hafnia.", "check_against_measurements": "At this dose the method failed its check. With La, Al and Y, mean shifts from the blank were 0.37 V off, where predicting no shift gives 0.29, though the three came out in the measured order. From the stack with no layer, which wasn't the check's zero, they were 0.20 V off. The measured values were interpolated or scaled from other doses, and the other elements and quantities are unchecked at this one. Measured with Mg alone, in other stacks: −0.2 V (Ritzenthaler et al., ICICDT 2015) and −0.5 V (Sato et al., VLSI Symposium 2008), both at unknown doses. No measured shift was compared for Nb.", "limits": "There is no silicon channel, gate metal or fixed charge, and the layer was put at the interface by hand. The potentials have no explicit long-range electrostatics. PET-MAD's energies favour large dipoles more than r²SCAN's do, so it probably exaggerates differences between layers. The slab's free faces can set its gap. The melt's height is fixed by an assumed volume for each oxide, which the added thickness mostly repeats.", "note": "This is one small glass. Its step scatters from glass to glass by 0.6 to 1.2 V, depending on the layer, so only the mean of many is a prediction. A state's shares are as the DFT code divides it among the atoms, and another division would give other shares.", "zero_of_the_shifts": "The blank only adds HfO₂ to HfO₂, which should shift nothing, yet its vacuum step lies 0.41 ± 0.05 V from that of the stack with no layer, for an unknown cause. So the zero of these shifts is unsure by about that much, and those from the blank were mostly more negative than the measured ones. This layer's mean shift is negative from the blank and positive from the stack with no layer, so the calculation doesn't show which way it moves a threshold.", "threshold_shift_of_all_cells_V": {"mean": -0.16, "standard_error": 0.075, "cells": 128, "mean_from_the_stack_with_no_layer": 0.25}, "r2SCAN": {"vacuum_step_hafnia_less_silica_eV": 0.285, "slab_gap_eV": 2.585, "highest_filled_state_shares": {"O": 0.96, "Si": 0.0, "Hf": 0.04, "Nb": 0.0, "Mg": 0.0}, "lowest_empty_state_shares": {"O": 0.33, "Si": 0.02, "Hf": 0.01, "Nb": 0.64, "Mg": 0.0}, "threshold_shift_V": -2.23, "largest_force_left_eV_per_angstrom": 0.119, "dopants": {"Mg": {"effective_coordination_number": 4.19, "oxygen_bond_angstrom": 2.023, "share_of_its_oxygens_on_Si": 0.26, "share_of_its_oxygens_on_Hf": 0.57}, "Nb": {"effective_coordination_number": 4.13, "oxygen_bond_angstrom": 1.878, "share_of_its_oxygens_on_Si": 0.25, "share_of_its_oxygens_on_Hf": 0.42}}, "Si_O_Si_bridges": 42, "oxygens_on_one_Si": 12, "O_O_bonds": 0}, "structure_from_the_learned_potentials": {"cell_angstrom": [10.5, 10.5, 30.0], "elements": "O O O O O Si Si O O O O O O O Si O O Si O O O Si Si Si Si O O Si O O O Si O Si O O O O O O O Si O O O Si O Si O O Si Si O O Si O Si O O Si Si O O O Si O Si O O Si O Si Hf Hf Hf Hf Hf O O O O Hf O O Hf O Hf Hf Hf O O O O Hf O Hf O O O O O O O O O O O O O O O Hf Hf O Hf O Hf O O O Hf O Hf O O O O Hf O Hf O Hf Hf Hf O O O O O O O O O Hf Nb O O O O O Mg O Nb O Mg O O Nb O Nb O O O O O O Nb Mg Mg O Nb Mg O O O O Mg", "tags": "111011110011111000011110100010110000011011011000010000010010110001100001212121212122212122111222111222212211211212212212111122111111212212212211111111111111111111111111111111111", "positions_angstrom": [[0.145, 7.203, 12.459], [4.509, 6.551, 10.926], [2.09, 4.977, 10.117], [6.349, 4.383, 5.735], [6.847, 8.991, 9.218], [5.03, 8.46, 17.784], [3.343, 5.414, 11.201], [10.382, 7.135, 17.275], [3.03, 7.819, 6.088], [0.044, 4.913, 8.466], [0.151, 0.359, 9.798], [7.75, 2.393, 11.92], [10.084, 1.61, 11.979], [6.581, 5.02, 11.488], [1.363, 8.26, 12.181], [4.617, 9.996, 6.256], [5.6, 1.878, 5.742], [1.66, 4.864, 8.522], [2.139, 3.711, 7.49], [1.962, 7.807, 10.656], [7.114, 7.591, 11.39], [5.708, 3.654, 11.493], [2.458, 8.813, 9.425], [7.954, 4.515, 6.0], [6.15, 6.412, 10.781], [3.749, 8.804, 8.437], [10.024, 2.492, 7.421], [2.183, 3.877, 5.869], [6.05, 2.747, 10.171], [4.959, 3.397, 7.815], [0.7, 9.741, 12.102], [9.195, 2.828, 11.424], [3.728, 3.622, 5.439], [8.817, 10.15, 6.136], [9.662, 0.844, 5.404], [1.021, 2.878, 5.274], [1.15, 9.013, 8.434], [5.645, 2.886, 12.925], [6.456, 6.382, 9.196], [2.187, 6.271, 7.927], [9.74, 4.132, 12.236], [3.403, 0.946, 10.866], [5.723, 0.973, 8.214], [9.271, 8.674, 9.983], [2.884, 10.029, 10.359], [6.803, 7.678, 8.287], [1.872, 5.429, 5.46], [10.202, 9.527, 8.918], [5.679, 7.827, 7.118], [4.712, 0.677, 11.791], [5.149, 3.364, 6.187], [10.038, 2.383, 5.794], [9.385, 9.998, 7.637], [8.171, 4.303, 7.615], [5.798, 0.552, 6.632], [3.691, 1.875, 9.577], [9.48, 3.697, 8.363], [8.848, 3.365, 5.254], [2.046, 1.505, 11.546], [4.233, 8.568, 6.923], [7.745, 8.884, 10.574], [9.221, 3.133, 9.842], [7.244, 10.468, 6.253], [8.555, 5.945, 5.483], [9.135, 7.288, 6.202], [4.152, 4.037, 11.254], [5.113, 2.267, 8.943], [8.223, 7.359, 7.561], [0.26, 7.228, 6.38], [1.817, 6.752, 6.416], [8.934, 8.699, 5.401], [0.671, 0.64, 11.316], [0.92, 1.336, 24.31], [5.085, 4.682, 20.576], [3.514, 3.086, 23.225], [10.186, 8.295, 20.607], [8.762, 6.586, 23.202], [3.702, 2.964, 20.995], [2.398, 4.835, 22.93], [6.24, 10.133, 20.947], [7.643, 4.837, 22.917], [9.777, 8.941, 16.926], [4.885, 3.09, 24.699], [7.327, 10.08, 24.735], [6.179, 1.335, 24.321], [8.89, 10.032, 21.126], [3.515, 6.588, 23.222], [4.17, 1.212, 16.874], [8.76, 10.086, 23.201], [2.071, 3.084, 24.746], [5.565, 7.237, 16.874], [6.603, 4.884, 19.411], [1.042, 6.793, 20.354], [6.18, 4.836, 24.319], [10.129, 3.086, 24.677], [0.924, 4.834, 24.312], [1.225, 1.5, 19.014], [1.252, 4.815, 18.685], [7.922, 2.819, 17.317], [4.924, 1.342, 22.74], [4.925, 8.336, 22.738], [7.328, 6.586, 24.733], [2.07, 6.586, 24.739], [3.668, 10.063, 20.967], [7.644, 8.336, 22.914], [10.171, 1.34, 22.72], [2.936, 0.483, 15.446], [8.985, 3.173, 21.107], [10.172, 8.34, 22.722], [8.931, 1.35, 19.302], [3.752, 1.29, 18.864], [6.181, 8.334, 24.317], [7.71, 3.181, 19.471], [7.328, 3.087, 24.735], [0.923, 8.337, 24.31], [4.147, 6.626, 20.998], [3.513, 10.089, 23.222], [4.884, 10.089, 24.694], [3.755, 4.582, 14.766], [2.069, 10.087, 24.743], [2.402, 3.124, 19.283], [9.071, 6.578, 21.118], [5.074, 1.321, 20.552], [6.411, 1.328, 18.94], [10.13, 6.587, 24.676], [4.884, 6.588, 24.698], [8.166, 5.5, 16.983], [4.902, 8.545, 20.646], [0.059, 3.532, 16.156], [10.231, 5.205, 17.356], [1.034, 3.245, 20.807], [10.405, 4.974, 20.601], [8.761, 3.087, 23.202], [10.451, 1.361, 20.567], [2.396, 1.338, 22.927], [10.172, 4.834, 22.724], [5.652, 2.219, 15.956], [2.399, 8.34, 22.929], [4.922, 4.841, 22.739], [0.873, 9.929, 20.515], [10.128, 10.092, 24.676], [7.643, 1.336, 22.924], [3.764, 4.723, 19.105], [7.684, 10.244, 19.472], [2.061, 9.298, 15.502], [6.721, 0.529, 14.147], [1.254, 9.611, 17.259], [8.244, 0.025, 16.828], [3.727, 8.186, 18.789], [7.531, 10.162, 11.511], [2.93, 6.54, 14.365], [8.497, 2.479, 14.666], [6.505, 1.005, 12.472], [6.236, 2.93, 20.925], [9.727, 7.445, 14.181], [9.29, 4.535, 19.01], [8.305, 7.939, 15.505], [9.884, 3.75, 14.369], [3.127, 7.908, 15.853], [7.118, 6.541, 15.991], [2.372, 8.299, 13.456], [6.493, 5.469, 14.667], [6.182, 8.65, 18.962], [9.533, 5.506, 14.588], [0.209, 8.947, 15.016], [4.89, 9.87, 17.027], [7.548, 1.599, 16.1], [2.236, 10.274, 19.18], [0.656, 5.427, 11.838], [1.223, 3.391, 13.932], [2.203, 3.918, 15.528], [5.514, 3.804, 14.638], [1.604, 5.595, 15.859], [9.123, 8.848, 18.868], [2.838, 2.872, 16.982], [2.49, 5.724, 12.511], [2.694, 6.39, 19.324]]}, "structure_after_r2SCAN": {"cell_angstrom": [10.5, 10.5, 30.0], "elements": "O O O O O Si Si O O O O O O O Si O O Si O O O Si Si Si Si O O Si O O O Si O Si O O O O O O O Si O O O Si O Si O O Si Si O O Si O Si O O Si Si O O O Si O Si O O Si O Si Hf Hf Hf Hf Hf O O O O Hf O O Hf O Hf Hf Hf O O O O Hf O Hf O O O O O O O O O O O O O O O Hf Hf O Hf O Hf O O O Hf O Hf O O O O Hf O Hf O Hf Hf Hf O O O O O O O O O Hf Nb O O O O O Mg O Nb O Mg O O Nb O Nb O O O O O O Nb Mg Mg O Nb Mg O O O O Mg", "tags": "111011110011111000011110100010110000011011011000010000010010110001100001212121212122212122111222111222212211211212212212111122111111212212212211111111111111111111111111111111111", "positions_angstrom": [[0.178, 7.202, 12.444], [4.533, 6.57, 10.931], [2.132, 4.967, 10.095], [6.349, 4.383, 5.735], [6.848, 9.001, 9.198], [4.991, 8.478, 17.666], [3.371, 5.42, 11.186], [10.308, 7.149, 17.096], [3.03, 7.819, 6.088], [0.044, 4.913, 8.466], [0.136, 0.373, 9.774], [7.694, 2.459, 11.9], [10.01, 1.576, 11.96], [6.626, 5.028, 11.457], [1.382, 8.266, 12.165], [4.617, 9.996, 6.256], [5.6, 1.878, 5.742], [1.66, 4.864, 8.522], [2.139, 3.711, 7.49], [1.993, 7.821, 10.644], [7.114, 7.622, 11.379], [5.761, 3.658, 11.479], [2.46, 8.83, 9.423], [7.954, 4.515, 6.0], [6.166, 6.425, 10.785], [3.749, 8.804, 8.437], [10.024, 2.492, 7.421], [2.183, 3.877, 5.869], [6.054, 2.733, 10.153], [4.959, 3.397, 7.815], [0.698, 9.737, 12.064], [9.16, 2.823, 11.399], [3.728, 3.622, 5.439], [8.817, 10.15, 6.136], [9.662, 0.844, 5.404], [1.021, 2.878, 5.274], [1.15, 9.013, 8.434], [5.623, 2.891, 12.911], [6.462, 6.39, 9.196], [2.187, 6.271, 7.927], [9.744, 4.118, 12.173], [3.365, 0.979, 10.858], [5.723, 0.973, 8.214], [9.266, 8.683, 9.98], [2.866, 10.069, 10.325], [6.803, 7.678, 8.287], [1.872, 5.429, 5.46], [10.202, 9.527, 8.918], [5.679, 7.827, 7.118], [4.665, 0.699, 11.788], [5.149, 3.364, 6.187], [10.038, 2.383, 5.794], [9.385, 9.998, 7.637], [8.171, 4.303, 7.615], [5.798, 0.552, 6.632], [3.672, 1.899, 9.565], [9.48, 3.697, 8.363], [8.848, 3.365, 5.254], [1.994, 1.533, 11.514], [4.233, 8.568, 6.923], [7.74, 8.912, 10.561], [9.192, 3.099, 9.814], [7.244, 10.468, 6.253], [8.555, 5.945, 5.483], [9.135, 7.288, 6.202], [4.206, 4.059, 11.223], [5.102, 2.265, 8.943], [8.223, 7.359, 7.561], [0.26, 7.228, 6.38], [1.817, 6.752, 6.416], [8.934, 8.699, 5.401], [0.633, 0.641, 11.301], [0.844, 1.38, 24.19], [5.008, 4.724, 20.454], [3.438, 3.13, 23.105], [10.122, 8.351, 20.505], [8.686, 6.63, 23.082], [3.634, 3.002, 20.872], [2.322, 4.878, 22.809], [6.173, 10.186, 20.809], [7.567, 4.88, 22.797], [9.748, 8.984, 16.838], [4.809, 3.134, 24.578], [7.251, 10.124, 24.615], [6.103, 1.378, 24.201], [8.806, 10.064, 20.998], [3.439, 6.631, 23.102], [4.16, 1.251, 16.819], [8.684, 10.129, 23.081], [1.995, 3.127, 24.626], [5.534, 7.261, 16.748], [6.528, 4.935, 19.289], [0.975, 6.851, 20.224], [6.103, 4.879, 24.198], [10.053, 3.129, 24.557], [0.848, 4.877, 24.192], [1.139, 1.551, 18.898], [1.189, 4.87, 18.564], [7.943, 2.865, 17.216], [4.848, 1.386, 22.62], [4.849, 8.38, 22.618], [7.252, 6.63, 24.613], [1.994, 6.63, 24.619], [3.603, 10.089, 20.839], [7.568, 8.379, 22.794], [10.095, 1.383, 22.6], [2.909, 0.532, 15.391], [8.917, 3.229, 20.981], [10.096, 8.384, 22.602], [8.846, 1.396, 19.201], [3.671, 1.308, 18.774], [6.105, 8.377, 24.197], [7.643, 3.248, 19.354], [7.251, 3.131, 24.615], [0.847, 8.381, 24.189], [4.068, 6.665, 20.876], [3.436, 10.133, 23.101], [4.807, 10.133, 24.573], [3.754, 4.611, 14.707], [1.993, 10.13, 24.622], [2.323, 3.169, 19.187], [9.006, 6.631, 20.996], [5.013, 1.363, 20.436], [6.322, 1.362, 18.76], [10.054, 6.631, 24.556], [4.808, 6.631, 24.578], [8.105, 5.498, 16.817], [4.846, 8.584, 20.531], [0.07, 3.528, 16.079], [10.167, 5.22, 17.253], [0.965, 3.306, 20.693], [10.335, 5.043, 20.498], [8.685, 3.13, 23.082], [10.365, 1.423, 20.459], [2.32, 1.382, 22.807], [10.096, 4.878, 22.604], [5.635, 2.264, 15.882], [2.323, 8.383, 22.808], [4.846, 4.884, 22.619], [0.799, 9.991, 20.422], [10.052, 10.135, 24.555], [7.567, 1.379, 22.804], [3.697, 4.754, 18.98], [7.622, 10.282, 19.335], [2.045, 9.341, 15.456], [6.665, 0.503, 14.106], [1.214, 9.63, 17.197], [8.212, 0.044, 16.761], [3.699, 8.207, 18.672], [7.506, 10.216, 11.454], [2.961, 6.574, 14.365], [8.475, 2.448, 14.602], [6.462, 1.021, 12.453], [6.175, 2.962, 20.786], [9.761, 7.438, 14.164], [9.214, 4.616, 18.903], [8.283, 7.974, 15.391], [9.872, 3.718, 14.314], [3.111, 7.954, 15.828], [7.081, 6.584, 15.852], [2.403, 8.328, 13.419], [6.453, 5.537, 14.509], [6.144, 8.673, 18.839], [9.54, 5.48, 14.487], [0.212, 9.002, 14.923], [4.862, 9.898, 16.913], [7.511, 1.62, 16.054], [2.175, 10.339, 19.114], [0.681, 5.396, 11.926], [1.21, 3.407, 13.832], [2.194, 3.94, 15.436], [5.512, 3.846, 14.615], [1.585, 5.621, 15.726], [9.079, 8.881, 18.748], [2.819, 2.907, 16.892], [2.525, 5.736, 12.494], [2.644, 6.437, 19.207]]}, "run_times": ["melt and quench of 2 cells with the learned potential PET-MAD, 64 runs (177 atoms): 2,523 to 6,088 s each on 4 vCPUs (AMD EPYC, Intel Xeon).", "r²SCAN relaxation, 128 runs (177 atoms): 108 to 919 s each on 16 vCPUs (AMD EPYC, Intel Xeon).", "HSE06 single point, 4 runs (177 atoms): 481 to 632 s each on 16 vCPUs (AMD EPYC)."]}